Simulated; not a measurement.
{"formula": "Ir2Si", "space_group": "Pnma", "property": "band gap", "method": {"name": "HSE06, without phonons or spin–orbit coupling", "program": "dft", "known_error": "In our tests HSE06 closed several narrow gaps, of up to 0.3 eV, and an optical one of 0.75 eV. A zero can also be false where the real crystal has a lower symmetry."}, "notes": ["The remaining notes are on the crystal's structure and ground state.", "A real form can lie above another if it is made at high pressure or temperature. DFT can also misrank two forms, as r²SCAN puts rutile above anatase, and hcp Co above bcc."], "caution": "The crystal's structure or ground state is in some doubt; see the notes after the results.", "values": {"band_gap_eV": 0.0, "band_gap_with_spin_orbit_eV": null}, "structure": {"cell": {"a": 5.281, "b": 3.985, "c": 7.669}, "sites": [["Ir", "4c", 0.0232, 0.25, 0.2], ["Ir", "4c", 0.1603, 0.25, 0.574], ["Si", "4c", 0.2064, 0.25, 0.8989]], "relaxed_in": "r²SCAN", "starting_structure": "a calculated one from the Materials Project"}, "ground_state": {"method": "r²SCAN", "program": "dft", "energy_above_hull_meV_per_atom": 75, "band_gap_eV": 0.0, "band_gap_with_spin_orbit_eV": 0.0, "magnetic_order": "none"}, "notes_on_the_results": {"notes": ["HSE06 with spin–orbit coupling wasn't run, since so plain a metal would have no gap with it either.", "The remaining notes are on the crystal's structure and ground state.", "Another structure of this formula, one from Alexandria in space group Fm-3m, lies 43 meV per atom below the crystal."]}, "run_times": {"this_property": ["HSE06 single point with band energies (12 atoms, 108 k-points, bands at 9 k-points): 2.9 min on 16 vCPUs (AMD EPYC)."]}}